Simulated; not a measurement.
{"formula": "PbMoO4", "space_group": "I4_1/a", "property": "the volume at which its energy is least, and the bulk modulus", "method": {"name": "AFQMC on the volume, starting from the crystal as relaxed in r²SCAN", "program": "Our DFT code; VASP 6.6.1", "by_quantity": ["bulk modulus: AFQMC, under hydrostatic pressure; in a supercell of 12 atoms, carried to the infinite crystal by the RPA", "volume: AFQMC; in a supercell of 12 atoms, carried to the infinite crystal by the RPA"], "in_general": "Auxiliary-field quantum Monte Carlo (AFQMC), without a constraint, in a supercell of up to 168 electrons, carried to the infinite crystal by Hartree–Fock and the random-phase approximation (RPA). It takes three volumes, without vibrations. For twelve simple crystals its volumes lay 0.9% above the measurements in Goldzak et al. (2022) on average, and r²SCAN's 1.2%. Its bulk moduli missed by 2% (at most 8%), and r²SCAN's by 3%. Our DFT code does the random walk, with harder atomic datasets than a ground state's, at their own cutoff. VASP gives Hartree–Fock and the RPA. Our own scripts choose the supercells, extrapolate in the basis and the k-mesh, and add the parts.", "caveats": ["Our DFT code calculated the energy by auxiliary-field quantum Monte Carlo (AFQMC) at 13.54, 14.96 and 16.53 Å³ per atom, in a supercell of 12 atoms at one k-point, with a basis made from PBEsol's orbitals. VASP carried it to the infinite crystal by the random-phase approximation (RPA) on Hartree–Fock orbitals. The cell's shape changes as it does under a slight pressure in r²SCAN. At each volume, r²SCAN relaxed the atoms.", "The errors are judged from the walk's noise, and from our tests on other crystals against measurements and in larger supercells."]}, "notes": ["Our DFT code calculated the energy by auxiliary-field quantum Monte Carlo (AFQMC) at 13.54, 14.96 and 16.53 Å³ per atom, in a supercell of 12 atoms at one k-point, with a basis made from PBEsol's orbitals. VASP carried it to the infinite crystal by the random-phase approximation (RPA) on Hartree–Fock orbitals. The cell's shape changes as it does under a slight pressure in r²SCAN. At each volume, r²SCAN relaxed the atoms.", "The errors are judged from the walk's noise, and from our tests on other crystals against measurements and in larger supercells. The curve's shape is r²SCAN's: the volume takes only its slope from AFQMC, and the bulk modulus its curvature too."], "structure": {"origin_choice": 2, "cell": {"a": 5.455, "c": 12.067}, "sites": [["Pb", "4a", 0, 0.25, 0.125], ["Mo", "4b", 0, 0.25, 0.625], ["O", "16f", 0.1385, 0.0165, 0.7063]], "relaxed_in": "r²SCAN", "starting_structure": "a measured one from the Crystallography Open Database"}, "values": {"volume_by_AFQMC_in_Å³_per_atom": 14.75, "correction_by_AFQMC_to_the_volume_in_%": -1.4, "bulk_modulus_by_AFQMC_in_GPa": 69}, "notes_on_the_results": {"notes": ["Volume by AFQMC: 14.75 ± 0.17 Å³ per atom, with the atoms at rest, which is 1.4% smaller than r²SCAN's 14.96.", "Bulk modulus by AFQMC: 69 ± 8 GPa, at that volume. On the same path r²SCAN gives 74 GPa, at its own volume.", "From the smallest volume to the largest, AFQMC's energy changes by 14 meV per atom, and r²SCAN's by −6. Of AFQMC's, Hartree–Fock gives −85, the RPA's correlation 106 and the walk −7.", "Found in the same way, and set against r²SCAN's, the volume with Hartree–Fock alone is over 5% larger, and with the RPA on Hartree–Fock orbitals it is about 2% smaller."], "on_the_method": {"uncertainty_of_the_calculation": {"bulk modulus": "8.0 GPa", "volume": "0.17 Å³ per atom"}}}, "run_times": {"this_calculation": ["Our DFT code, PBEsol ground state (12 atoms, 18 k-points): 5 s on 4 vCPUs (Intel Xeon).", "Our DFT code, r²SCAN relaxation in a fixed cell, 5 runs (12 atoms, 200 k-points): from 11 s (3 steps) to 66 s (4 steps) on 16 vCPUs, summing to 3.0 min.", "Our DFT code, free-projection AFQMC energy with its PBEsol orbitals, 3 runs (12 atoms, 1 k-point, 88 correlated electrons, 286 orbitals): from 21 min (statistical error of 1.7 meV per atom) to 56 min (statistical error of 1.9 meV per atom) on 32 vCPUs, summing to 1.7 h."]}}